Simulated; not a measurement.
{"formula": "CsLi2TaSe4", "space_group": "Ama2", "property": "electric field gradients and quadrupole couplings", "method": {"name": "r²SCAN+rVV10", "program": "dft", "known_error": "In our tests on 74 crystals, 83 quadrupole couplings of various elements lay typically 10% from the measured ones, and within 25% four times in five, though small ones can be far off."}, "notes": ["The gradients are for atoms at rest. Vzz is the tensor's principal value of largest size. A coupling is the size of eQVzz/h, for the isotope's tabulated quadrupole moment Q (Stone, IAEA, INDC(NDS)-0833, 2021). A site's number counts its element's sites in the structure's order.", "Spin–orbit coupling is left out, which can move the gradients at and beside Ta. In our tests it moved some heavy elements' by next to nothing, and Bi's in Bi₂Se₃ by over half.", "The remaining notes are on the crystal's structure and ground state.", "The gap in r²SCAN+rVV10 is typically 20 to 30% too narrow, by our tests."], "caution": "Some of these results are doubtful; see the notes after them.", "structure": {"cell": {"a": 7.947, "b": 19.918, "c": 6.15}, "sites": [["Cs", "4b", 0.25, 0.1819, 0], ["Li", "4a", 0, 0, 0.3112], ["Li", "4b", 0.25, 0.3943, 0.2543], ["Ta", "4b", 0.25, 0.3829, 0.755], ["Se", "4b", 0.25, 0.2915, 0.5071], ["Se", "4b", 0.25, 0.4858, 0.5482], ["Se", "8c", 0.0057, 0.3823, 0.9841]], "relaxed_in": "r²SCAN+rVV10", "starting_structure": "a guess, made by putting other elements into another crystal's structure, and relaxing or resizing it with learned potentials"}, "values": {"sites": {"Cs": {"Vzz_1e21_V_per_m2": -3.59, "asymmetry": 1.0, "isotope": "133Cs", "quadrupole_coupling_size_MHz": 0.297, "highest_NQR_line_MHz": 0.057}, "Li1": {"Vzz_1e21_V_per_m2": -0.066, "asymmetry": 0.37, "Vzz_axis": "at 28° to its shortest bond (to Se)", "isotope": "7Li", "quadrupole_coupling_size_MHz": 0.064, "highest_NQR_line_MHz": 0.033}, "Li2": {"Vzz_1e21_V_per_m2": -0.047, "asymmetry": 0.24, "Vzz_axis": "along c", "isotope": "7Li", "quadrupole_coupling_size_MHz": 0.045, "highest_NQR_line_MHz": 0.023}, "Ta": {"Vzz_1e21_V_per_m2": -7.37, "asymmetry": 0.61, "isotope": "181Ta", "quadrupole_coupling_size_MHz": 565, "highest_NQR_line_MHz": 116}, "Se1": {"Vzz_1e21_V_per_m2": -3.48, "asymmetry": 0.83}, "Se2": {"Vzz_1e21_V_per_m2": -0.72, "asymmetry": 0.87}, "Se3": {"Vzz_1e21_V_per_m2": 2.33, "asymmetry": 0.71}}}, "ground_state": {"method": "r²SCAN+rVV10", "program": "dft", "energy_above_hull_meV_per_atom": 10, "magnetic_order": "none"}, "notes_on_the_results": {"notes": ["Where the asymmetry is near 1, Vzz's sign and axis say little."]}, "run_times": {"this_property": ["r²SCAN+rVV10 single point with electric field gradients (16 atoms, 72 k-points): 90 s on 4 vCPUs (Intel Xeon)."]}}